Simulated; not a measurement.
{"formula": "Ba4Zn2In", "space_group": "R-3m", "property": "relaxed structure and formation energy", "method": {"name": "r²SCAN", "program": "dft", "known_error": "On alloys and other crystals with few anions or none in our tests, it missed measured formation enthalpies by 0.05 eV per atom and volumes by 1.5% on average. Its competing phases and elements may have used any of our builds. Put on one zero, their energies agreed within 0.13 meV per atom in nine of ten, but about one magnetic run in fifty ended in another state."}, "notes": ["A learned potential took the relaxation's first steps, and DFT finished it. No distortion of lower symmetry was looked for, except any that an order of spins or orbitals brings, so the crystal may be unstable against one.", "The hull is built from a list of measured and predicted phases of these elements, in the same method. Most of those were relaxed by a learned potential and then loosely by DFT, which in a few left the potential's cell as it was.", "The states at the Fermi level are averaged over about 0.1 eV.", "A label such as Ba1 counts that element's sites, in the structure's order.", "The formation energy is relative to bcc Ba, hcp Zn and tetragonal In.", "Our list of phases has no other structure of this formula, so none was compared."], "caution": "Some of these results are doubtful; see the notes after them.", "structure": {"cell": {"a": 5.876, "c": 28.537}, "sites": [["Ba", "6c", 0, 0, 0.1244], ["Ba", "6c", 0, 0, 0.3764], ["Zn", "6c", 0, 0, 0.2517], ["In", "3a", 0, 0, 0]], "relaxed_in": "r²SCAN", "before_relaxation": {"source": "a calculated one from the Alexandria database", "space_group": "R-3m", "cell": {"a": 5.903, "c": 28.754}, "sites": [["Ba", "6c", 0, 0, 0.1245], ["Ba", "6c", 0, 0, 0.3765], ["Zn", "6c", 0, 0, 0.252], ["In", "3a", 0, 0, 0]]}}, "values": {"formation_energy_eV_per_atom": -0.231, "energy_above_hull_meV_per_atom": 73, "cohesive_energy_eV_per_atom": 2.16, "band_gap_eV": 0.0, "states_at_fermi_level_per_eV_per_atom": 0.81, "unenhanced_sommerfeld_coefficient_mJ_per_K2_per_mol_of_atoms": 1.9, "density_g_per_cm3": 4.64, "volume_Å3_per_atom": 40.63, "magnetic_order": "ferromagnetic", "kind_of_order_is_decided_in_this_method": false, "net_moment_μB_per_formula_unit": 0.62, "dimensions_of_bonding": 3, "is_polar": false, "nearest_neighbours_Å": {"Ba–In": 3.55, "Ba–Zn": 3.56}, "neighbours": {"Ba1": "1 In at 3.55 Å, 4 Zn (3 at 3.61 and 1 at 3.63 Å) and 6 Ba (3 at 4.11 and 3 at 4.16 Å)", "Ba2": "4 Zn (1 at 3.56 and 3 at 3.57 Å), 3 In at 3.61 Å and 6 Ba (3 at 4.11 and 3 at 4.19 Å)", "Zn": "8 Ba at 3.56 to 3.63 Å", "In": "8 Ba (2 at 3.55 and 6 at 3.61 Å)"}, "lowest_mixture_of_other_formulas": [{"formula": "Ba28In11", "space_group": "Imm2", "share_of_atoms": 0.506, "formation_energy_eV_per_atom": -0.395, "structure_is_by_analogy": true}, {"formula": "Ba2Zn3", "space_group": "Immm", "share_of_atoms": 0.455, "formation_energy_eV_per_atom": -0.215, "structure_is_from": "Alexandria"}, {"formula": "Ba2Zn", "space_group": "I4/mmm", "share_of_atoms": 0.039, "formation_energy_eV_per_atom": -0.149, "structure_is_from": "the Materials Project"}], "energy_above_that_mixture_meV_per_atom": 73}, "notes_on_the_results": {"notes": ["The magnetic order is undecided, since the lowest states are too close to rank with confidence. DFT often gives a metal weak moments that the real one lacks, so this one's may not be real."]}, "run_times": {"relaxation_and_ground_state": ["The learned potential PET-MAD, first guess at the structure, which DFT may not use (7 atoms): 16 s on 4 vCPUs (AMD EPYC).", "r²SCAN single point, 6 runs (7 atoms): from 9 s (108 k-points, light settings) to 47 s (200 k-points, spin-polarised, light settings) on 4 vCPUs, summing to 3.1 min.", "r²SCAN single point, 6 runs (14 atoms, spin-polarised, light settings): from 9 s (98 k-points) to 20 s (100 k-points) on 16 vCPUs (AMD EPYC), summing to 86 s.", "r²SCAN relaxation, 3 runs (7 atoms): from 15 s (338 k-points, 6 steps) to 44 s (338 k-points, spin-polarised, 4 steps) on 16 vCPUs (AMD EPYC), summing to 1.7 min.", "r²SCAN single point with band energies (7 atoms, 338 k-points, bands at 98 k-points, spin-polarised): 32 s on 16 vCPUs (AMD EPYC).", "Together these used 72 vCPU-minutes."]}}